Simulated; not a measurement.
{"formula": "CuInGa4Se8", "space_group": "P-42m", "property": "surface energy and band edges", "of": {"face": "(0 0 1)", "termination": "half a plane of Cu, with 2 Se at 1.29 Å beneath it as cut"}, "method": {"name": "r²SCAN+rVV10 on a slab, with HSE06 for the band edges that are marked so", "program": "dft", "known_error": "In our tests on ten faces, ionisation energies were on average 0.4 eV off in HSE06 and 0.8 in r²SCAN, and up to 1.1 and 1.7 too low (MgO), and seven faces' affinities 0.3 and 0.4 eV off on average, and up to 0.9 and 1.2; the surface energy is untested."}, "notes": ["The cut leaves half of one plane on each side, and a face that ends in a whole plane can have very different values.", "The cut breaks 6.7 Cu–Se (2.41 Å) bonds per nm², for the two new faces together.", "The slab is bare and stoichiometric. A learned potential (PET-OMat) chose its cut and starting positions, from which r²SCAN+rVV10 relaxed it, with its middle held. A reconstruction may have been missed.", "The remaining notes are on the crystal's structure and ground state.", "r²SCAN+rVV10 puts Cu's and Ag's filled d levels too high, so such a compound's gap is typically 0.6 to 1.1 eV too narrow, and can close."], "caution": "Some of these results are doubtful; see the notes after them.", "structure": {"cell": {"a": 5.459, "c": 11.344}, "sites": [["Cu", "1a", 0, 0, 0], ["In", "1b", 0.5, 0.5, 0.5], ["Ga", "4m", 0, 0.5, 0.2376], ["Se", "4n", 0.2212, 0.2212, 0.3729], ["Se", "4n", 0.2634, 0.2634, 0.8862]], "relaxed_in": "r²SCAN+rVV10", "starting_structure": "a calculated one, made by putting other elements into a structure from the Materials Project or the Crystallography Open Database and relaxing it with the learned potential PET-OMat", "slab": {"atoms": 56, "thickness_A": 22.7, "surface_cell": {"a": 5.46, "b": 10.92, "gamma": 90.0}}}, "values": {"surface_energy_J_per_m2": 0.39, "ionisation_energy_eV": 5.31, "electron_affinity_eV": 4.58, "ionisation_energy_hse06_eV": 5.79, "electron_affinity_hse06_eV": 4.39, "gap_at_face_eV": 0.73, "tensile_surface_stress_averaged_over_directions_N_per_m": 0.1, "outer_atoms_move_out_from_slab_middle_A": {"Cu": -1.1}}, "ground_state": {"method": "r²SCAN+rVV10", "program": "dft", "energy_above_hull_meV_per_atom": 8, "magnetic_order": "none"}, "notes_on_the_results": {"notes": ["Relaxing moves Cu atoms by up to 1.1 Å, so the values are of a face that has rearranged, and may no longer end as it was cut."]}, "run_times": {"this_property": ["The learned potential PET-OMat, first guess at the structure, which DFT may not use (14 atoms): 7 s on 4 vCPUs (Intel Xeon).", "The learned potential PET-OMat, screening and relaxations of candidate slabs, 3 runs (at most 128 atoms): from 78 s (1 face) to 8.1 min (13 faces) on 16 vCPUs, summing to 11 min.", "r²SCAN+rVV10 relaxation in a fixed cell, 8 runs (cell with vacuum): from 31 s (28 atoms, 15 k-points, 5 steps) to 9.6 min (112 atoms, 8 k-points, 4 steps) on 16 vCPUs, summing to 28 min.", "r²SCAN+rVV10 relaxation in a fixed cell (168 atoms, 8 k-points, cell with vacuum, 7 steps): 17 min on 32 vCPUs (Intel Xeon).", "r²SCAN+rVV10 single point, 12 runs: from 15 s (28 atoms, 54 k-points) to 8.4 min (168 atoms, 15 k-points, cell with vacuum) on 16 vCPUs, summing to 23 min.", "r²SCAN+rVV10 single point, 3 runs: from 49 s (14 atoms, 126 k-points) to 90 s (28 atoms, 6 k-points, cell with vacuum) on 4 vCPUs, summing to 3.2 min.", "r²SCAN+rVV10 single point with band energies, 3 runs (cell with vacuum): from 88 s (56 atoms, 18 k-points, bands at 18 k-points) to 4.0 min (84 atoms, 12 k-points, bands at 13 k-points) on 16 vCPUs (AMD EPYC), summing to 8.9 min.", "r²SCAN+rVV10 single point with band energies, 2 runs (14 atoms, bands at 1 k-point): 18 s (75 k-points) and 26 s (64 k-points) on 4 vCPUs.", "HSE06 single point with band energies (14 atoms, 75 k-points, bands at 3 k-points): 48 s on 16 vCPUs (AMD EPYC).", "HSE06 single point, 3 runs (cell with vacuum): from 98 s (28 atoms, 6 k-points) to 3.8 min (56 atoms, 3 k-points) on 16 vCPUs, summing to 8.1 min.", "Together these used 31 vCPU-hours.", "These runs were for 4 cuts of its faces together."]}}